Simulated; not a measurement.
{"formula": "Mg2Ag5Ga4", "space_group": "P-1", "property": "plasma frequency and Fermi velocity", "method": {"name": "r²SCAN", "program": "The DFT code and BoltzTraP2 26.3.1", "known_error": "In our tests on 28 metals, its plasma frequencies missed the measured ones by 13% in the median and were mostly too high, most of all in the magnets Fe and FeSn, at 1.7 and 2.6 times the measured."}, "notes": ["BoltzTraP2 interpolated the bands from 4601 irreducible k-points. The sums over the Fermi surface are at 300 K, without spin–orbit coupling. The plasma frequency is Drude's, unscreened. All electrons are taken to have one mean free path λ, which isn't calculated. Correlations that make electrons heavier are left out."], "values": {"plasma_frequency_eV": 5.28, "rms_fermi_velocity_1e5_m_per_s": 8.86, "resistivity_times_mean_free_path_1e-16_ohm_m2": 16.6, "lowest_plasma_frequency_eV": 4.66, "highest_plasma_frequency_eV": 5.77, "resistivity_times_mean_free_path_along_best_axis_1e-16_ohm_m2": 14.3, "resistivity_times_mean_free_path_along_worst_axis_1e-16_ohm_m2": 20.2}, "structure": {"cell": {"a": 5.201, "b": 6.355, "c": 6.693, "alpha": 87.89, "beta": 71.1, "gamma": 69.63}, "sites": [["Mg", "2i", 0.4683, 0.8087, 0.2068], ["Ag", "1a", 0, 0, 0], ["Ag", "2i", 0.1733, 0.0878, 0.5823], ["Ag", "2i", 0.1891, 0.5904, 0.6066], ["Ga", "2i", 0.1514, 0.5792, 0.0728], ["Ga", "2i", 0.4578, 0.2707, 0.255]], "relaxed_in": "r²SCAN", "starting_structure": "a calculated one from the Alexandria database"}, "ground_state": {"method": "r²SCAN", "program": "dft", "energy_above_hull_meV_per_atom": 40, "magnetic_order": "none"}, "notes_on_the_results": {"notes": ["The plasma frequency is 5.77 eV at 15° from [11−1], 5.34 at 16° from the normal to the bc plane and 4.66 along [011], with a root mean square of 5.28. On their own k-mesh, these sums have 0.24 states per eV and atom at the Fermi level.", "The resistivity times λ is 14.3 × 10⁻¹⁶ Ω m² at 12° from [11−1], 16.3 at 20° from the normal to the bc plane and 20.2 at 11° from [011], with a harmonic mean of 16.6."]}, "run_times": {"this_property": ["r²SCAN single point with band energies, 11 runs (11 atoms, 240 k-points): from 18 s (bands at 218 k-points) to 43 s (bands at 1,150 k-points) on 16 vCPUs (AMD EPYC), summing to 5.1 min.", "BoltzTraP2, band interpolation and Boltzmann transport, 3 runs (11 atoms, 6 bands): from 8 s (218 irreducible k-points) to 18 s (1,622 irreducible k-points) on 4 vCPUs (AMD EPYC), summing to 34 s.", "BoltzTraP2, band interpolation and Boltzmann transport (11 atoms, 6 bands, 4,601 irreducible k-points): 61 s on 32 vCPUs (AMD EPYC).", "Together these used 1.9 vCPU-hours."]}}